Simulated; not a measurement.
{"formula": "HfTiAu4", "space_group": "P4/mmm", "property": "Bader charges", "method": {"name": "r²SCAN, with Bader's analysis of the density", "program": "our DFT code", "known_error": "In our tests on over 100 crystals, our DFT code's and VASP's mean charges of an element differed by 0.01 e in the median, and by about 0.3 e at most, in perchlorates, where our DFT code's match a calculation with all the electrons."}, "notes": ["Sites are numbered by element in the order of the structure's list, and are given only where an element's atoms differ by 0.05 e or more.", "A Bader charge is not an oxidation state: in a salt it's usually smaller, and in an alloy it also counts how the atoms share the space.", "Our own script averages the atoms' charges, and gives any maximum of the density on a bond between two like atoms of a non-metal or metalloid to those atoms.", "Electrons between the atoms, as in an electride, count as an atom's unless the density has a maximum there.", "The values leave out spin–orbit coupling.", "The remaining notes are on the crystal's structure and ground state.", "r²SCAN can give a metal moments that are too large, or that the real one lacks, and can choose the wrong order."], "caution": "The crystal's structure or ground state is in some doubt; see the notes after the results.", "structure": {"cell": {"a": 3.506, "c": 8.623}, "sites": [["Hf", "1a", 0, 0, 0], ["Ti", "1d", 0.5, 0.5, 0.5], ["Au", "2g", 0, 0, 0.3377], ["Au", "2h", 0.5, 0.5, 0.1698]], "relaxed_in": "r²SCAN", "starting_structure": "a calculated one from the Alexandria database"}, "values": {"mean_charges_e": {"Hf": 1.88, "Ti": 1.54, "Au": -0.86}, "charges_of_unlike_sites_e": {"Au1": -0.8, "Au2": -0.92}, "mean_basin_volumes_Å3": {"Hf": 12.8, "Ti": 10.4, "Au": 20.7}}, "ground_state": {"method": "r²SCAN", "program": "our DFT code", "energy_above_hull_meV_per_atom": 4, "magnetic_order": "ferromagnetic", "kind_of_order_is_decided_in_this_method": false}, "notes_on_the_results": {"notes": ["The remaining notes are on the crystal's structure and ground state.", "The magnetic order is undecided, since the lowest states are too close to rank with confidence."]}, "run_times": {"this_property": ["Our DFT code, r²SCAN single point with Bader charges (6 atoms, 784 k-points, spin-polarised): 74 s on 4 vCPUs (AMD EPYC)."]}}